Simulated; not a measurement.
{"formula": "Cu5Mn2O10", "space_group": "P-1", "property": "relaxed structure and formation energy", "method": {"name": "r²SCAN+U (U = 3 eV on Cu and 1.7 eV on Mn)", "program": "dft", "known_error": "On oxides, oxysalts and halides of mono- and divalent Cu in our tests, each left out of the fit of its elements' energies, it missed measured formation enthalpies by 0.02 eV per atom on average. Its competing phases and elements may have used one too. Put on one zero, their energies agreed within 0.13 meV per atom in nine of ten, but about one magnetic run in fifty ended in another state."}, "notes": ["The hull is built from a list of measured and predicted phases of these elements, in the same method. Most of those were relaxed by a learned potential and then loosely by DFT, which in a few left the potential's cell as it was.", "The energies of the metals with a U, and of O₂, F₂ and Cl₂, each have a shift that is fitted to measured formation enthalpies.", "A label such as Cu1 counts that element's sites, in the structure's order.", "The formation energy is relative to Cu's fitted energy, Mn's fitted energy and O₂'s fitted energy.", "Our list of phases has no other structure of this formula, so none was compared.", "Its gap is called direct or indirect in the zone of the magnetic cell, which is twice as large as the crystal's primitive cell and folds its bands.", "In our tests on ten oxides and oxychlorides of divalent Cu, the gap in r²SCAN with a U missed measured ones by 0.4 eV on average, and was from 1.0 too narrow to 0.4 too wide.", "r²SCAN+U can choose the wrong magnetic order, or give one to a crystal that really has none.", "Where Cu is beyond divalent, the gap and the moments can be false: r²SCAN with a U gave both to LaCuO₃, whose films are paramagnetic metals (Wang et al., arXiv:2504.07369, 2025)."], "caution": "Some of these results are doubtful; see the notes after them.", "structure": {"cell": {"a": 5.239, "b": 5.303, "c": 7.746, "alpha": 91.37, "beta": 97.51, "gamma": 110.73}, "sites": [["Cu", "1a", 0, 0, 0], ["Cu", "2i", 0.2417, 0.1235, 0.6442], ["Cu", "2i", 0.4259, 0.7269, 0.9274], ["Mn", "2i", 0.1401, 0.4486, 0.2931], ["O", "2i", 0.1221, 0.1644, 0.3985], ["O", "2i", 0.1596, 0.4953, 0.742], ["O", "2i", 0.2341, 0.3825, 0.094], ["O", "2i", 0.3086, 0.0344, 0.8845], ["O", "2i", 0.3836, 0.7233, 0.3887]], "relaxed_in": "r²SCAN+U (U = 3 eV on Cu and 1.7 eV on Mn)", "before_relaxation": {"source": "a calculated one from the Open Quantum Materials Database", "space_group": "P-1", "cell": {"a": 5.222, "b": 5.225, "c": 7.665, "alpha": 92.8, "beta": 96.15, "gamma": 111.07}, "sites": [["Cu", "1a", 0, 0, 0], ["Cu", "2i", 0.2441, 0.1143, 0.6417], ["Cu", "2i", 0.3957, 0.7091, 0.9426], ["Mn", "2i", 0.1413, 0.4594, 0.2985], ["O", "2i", 0.1276, 0.1677, 0.3992], ["O", "2i", 0.1611, 0.4815, 0.7417], ["O", "2i", 0.2394, 0.3907, 0.0936], ["O", "2i", 0.314, 0.0325, 0.8822], ["O", "2i", 0.3841, 0.7498, 0.3963]]}}, "values": {"formation_energy_eV_per_atom": -0.974, "energy_above_hull_meV_per_atom": 152, "band_gap_eV": 1.43, "gap_is_direct": false, "least_direct_gap_eV": 1.45, "density_g_per_cm3": 4.9, "volume_Å3_per_atom": 11.7, "magnetic_order": "antiferromagnetic", "kind_of_order_is_decided_in_this_method": true, "net_moment_μB_per_formula_unit": 0.0, "dimensions_of_bonding": 3, "is_polar": false, "nearest_neighbours_Å": {"Mn–O": 1.64, "Cu–O": 1.89}, "neighbours": {"Cu1": "4 O (2 at 1.90 and 2 at 2.02 Å) and 2 Cu at 2.81 Å [CuO₄ square, angles 83 to 97°]", "Cu2": "5 O (4 at 1.89 to 1.97 and 1 at 2.29 Å)", "Cu3": "5 O at 1.92 to 2.27 Å and 2 Cu at 2.81 and 2.88 Å", "Mn": "4 O at 1.64 to 1.74 Å [MnO₄ tetrahedron, angles 103 to 115°]", "O1": "1 Mn at 1.71 Å and 2 Cu at 1.96 and 1.97 Å", "O2": "1 Mn at 1.69 Å and 2 Cu at 1.92 and 2.29 Å", "O3": "1 Mn at 1.74 Å and 3 Cu (1 at 2.02, 1 at 2.08 and 1 at 2.27 Å)", "O4": "4 Cu (1 at 1.90, 2 at 1.95 and 1 at 1.96 Å)", "O5": "1 Mn at 1.64 Å and 1 Cu at 1.89 Å (Mn–O–Cu 129°)"}, "shortest_distances_of_other_pairs_Å": {"Cu–Mn": 3.04, "Mn–Mn": 3.8}, "lowest_mixture_of_other_formulas": [{"formula": "CuO", "space_group": "C2/c", "share_of_atoms": 0.588, "formation_energy_eV_per_atom": -0.813, "structure_is_from": "the Materials Project"}, {"formula": "MnO2", "space_group": "P4_2/mnm", "share_of_atoms": 0.353, "formation_energy_eV_per_atom": -1.836, "structure_is_from": "the Materials Project"}, {"formula": "O2", "share_of_atoms": 0.059}], "energy_above_that_mixture_meV_per_atom": 152}, "notes_on_the_results": {"notes": ["DFT reaches this structure both by itself and after a learned potential has taken the relaxation's first steps. No distortion of lower symmetry was looked for, except any that an order of spins or orbitals brings, so the crystal may be unstable against one.", "Through its 4 O, Cu1 shares edges with 2 Cu, and corners with 6 Cu (Cu–O–Cu 110 to 125°) and 2 Mn. Through its 5 O, Cu2 shares an edge with 1 Cu, and corners with 4 Cu (Cu–O–Cu 111 to 126°) and 4 Mn. Through its 5 O, Cu3 shares edges with 3 Cu, and corners with 5 Cu (Cu–O–Cu 110 to 126°) and 3 Mn. Through its 4 O, Mn shares corners with 8 Cu.", "Occupations of the d shells' natural orbitals, out of 1 for each spin, with U = 3 eV on Cu and 1.7 eV on Mn: Cu1, majority 1.00 × 3, 0.99, 0.98 and minority 1.00 × 2, 0.99, 0.98, 0.42; Cu2, majority 0.99 × 4, 0.97 and minority 0.99 × 3, 0.98, 0.37; Cu3, majority 0.99 × 4, 0.98 and minority 1.00, 0.99 × 3, 0.38; Mn, majority 0.98, 0.97, 0.51, 0.49, 0.47 and minority 0.39, 0.38, 0.37, 0.27, 0.25.", "The electrons with a U may settle in several states, and this is the lowest that a search found in this cell."]}, "run_times": {"relaxation_and_ground_state": ["The learned potential PET-OMat, first guess at the structure, which DFT may not use (17 atoms): 14 s on 4 vCPUs (AMD EPYC).", "r²SCAN+U single point, 68 runs: from 10 s (17 atoms, 100 k-points, light settings) to 65 s (34 atoms, 112 k-points, spin-polarised) on 16 vCPUs (AMD EPYC), summing to 32 min.", "r²SCAN+U search for the lowest filling of the orbitals, 2 runs (17 atoms, 18 k-points, spin-polarised, light settings): 3.2 to 4.0 min each on 4 vCPUs (AMD EPYC).", "r²SCAN+U search for the lowest filling of the orbitals (34 atoms, 12 k-points, spin-polarised, light settings): 15 s on 16 vCPUs (AMD EPYC).", "r²SCAN+U relaxation, 5 runs (spin-polarised): from 25 s (17 atoms, 60 k-points, 6 steps) to 41 s (34 atoms, 36 k-points, 6 steps) on 16 vCPUs (AMD EPYC), summing to 2.8 min.", "r²SCAN+U single point with band energies, 3 runs (34 atoms, 112 k-points, spin-polarised): from 57 s (bands at 30 k-points) to 89 s (bands at 108 k-points) on 16 vCPUs (AMD EPYC), summing to 3.8 min.", "Together these used 11 vCPU-hours."]}}